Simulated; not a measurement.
{"material": "amorphous Ga₂O₃ on GaN", "family": "amorphous insulators on GaN and silicon carbide", "design": {"channel": "GaN", "host": "Ga", "guest": null, "share": 0.1, "nitrogen": 0}, "what": "one periodic stack of amorphous Ga₂O₃ and GaN(0001), with two interfaces", "formula": "Ga172H18N120O87", "method": "Quenched from the melt with the learned potential PET-MAD, and partly relaxed in r²SCAN with the channel's inner planes held. The barriers use this stack's line-up, HSE06 edges for the channel, and dielectric-dependent PBE0 edges for the vibrating glass. The channel is two mirrored halves, whose backs are capped with hydrogen and face each other across a gap.", "check_against_measurements": {"summary": "Barriers for holes were compared with 18 photoemission values from three groups, mostly of simple oxides on GaN. A change of insulator within one group's values was 0.63 eV off, against 1.03 eV for predicting no change, but among the metal oxides alone it was hardly better than predicting no change. Barriers for electrons failed the same check (1.6 eV off, no better than no change), and oxynitrides, the interface's own dipole and the other properties are unchecked.", "properties": {"barrier for holes": {"bar": "missed, with an error in a change of 0.63 eV, where 0.5 was allowed and predicting no change gives 1.03", "least_change_taken_as_resolved": "0.65 eV"}}, "failed": {"barrier for electrons": "an error in a change of 1.63 eV, against a bar of 0.50 and 1.60 for predicting no change"}}, "caveats": ["The hybrid's gaps of these glasses can miss those of real films by about 2 eV either way. Silica's is 9.9 eV against a measured 8.9 (Afanas'ev and Stesmans, 2000), and MgO's barriers on GaN are 2.3 eV for holes and 0.1 for electrons, against a measured 1.2 and 2.8 (Supardan and colleagues, 2019)."], "caution": "Some of these results are doubtful; see the notes after them.", "against_photoemission": "In this design's mean, the insulator's conduction edge over the channel's valence edge is 0.14 eV below one group's measured value, and the barrier for holes is 0.17 eV below one group's measured value.", "quench_ps": 13.8, "barriers_ev": {"electrons": 0.644, "holes": 0.888}, "r2scan_gap_at_one_k_point_ev": 2.223, "largest_force_left_ev_angstrom": 0.108, "structure_from_learned_potential": {"lattice_angstrom": [[9.567, 5.524, 0.0], [-9.567, 5.524, 0.0], [0.0, 0.0, 46.743]], "sites_fractional": [["Ga", 0.0029, 0.502, 0.6005], ["Ga", 0.1678, 0.8364, 0.5972], ["Ga", 0.9968, 0.0002, 0.5976], ["Ga", 0.1695, 0.3391, 0.5979], ["Ga", 0.3389, 0.6722, 0.5951], ["Ga", 0.329, 0.1665, 0.5998], ["Ga", 0.5023, 0.5063, 0.6034], ["Ga", 0.6652, 0.847, 0.6026], ["Ga", 0.4962, 0.0027, 0.5995], ["Ga", 0.6618, 0.3337, 0.6044], ["Ga", 0.8358, 0.668, 0.5979], ["Ga", 0.8404, 0.1709, 0.6038], ["N", 0.1667, 0.6679, 0.5851], ["N", 0.3323, 0.0047, 0.5849], ["N", 0.1646, 0.1686, 0.5857], ["N", 0.3396, 0.5035, 0.5858], ["N", 0.5028, 0.8417, 0.5846], ["N", 0.4981, 0.3373, 0.5885], ["N", 0.6672, 0.6745, 0.5887], ["N", 0.8332, 0.0054, 0.5866], ["N", 0.6705, 0.1716, 0.5896], ["N", 0.8313, 0.4961, 0.5875], ["N", 1.0, 0.8353, 0.5851], ["N", 0.0008, 0.3362, 0.5863], ["Ga", 0.1657, 0.6661, 0.5438], ["Ga", 0.3338, 0.001, 0.5439], ["Ga", 0.1667, 0.1667, 0.5442], ["Ga", 0.3349, 0.4997, 0.5442], ["Ga", 0.5018, 0.8355, 0.5438], ["Ga", 0.5004, 0.3344, 0.5458], ["Ga", 0.6656, 0.6681, 0.5458], ["Ga", 0.8324, 0.001, 0.545], ["Ga", 0.6684, 0.1683, 0.5463], ["Ga", 0.8326, 0.4981, 0.5453], ["Ga", 0.9999, 0.8337, 0.5437], ["Ga", 0.9992, 0.333, 0.5448], ["N", 0.0, 0.5, 0.531], ["N", 0.1667, 0.8333, 0.531], ["N", 0.0, 0.0, 0.531], ["N", 0.1667, 0.3333, 0.531], ["N", 0.3333, 0.6667, 0.531], ["N", 0.3333, 0.1667, 0.531], ["N", 0.5, 0.5, 0.531], ["N", 0.6667, 0.8333, 0.531], ["N", 0.5, 0.0, 0.531], ["N", 0.6667, 0.3333, 0.531], ["N", 0.8333, 0.6667, 0.531], ["N", 0.8333, 0.1667, 0.531], ["Ga", 0.0, 0.5, 0.4891], ["Ga", 0.1667, 0.8333, 0.4891], ["Ga", 0.0, 0.0, 0.4891], ["Ga", 0.1667, 0.3333, 0.4891], ["Ga", 0.3333, 0.6667, 0.4891], ["Ga", 0.3333, 0.1667, 0.4891], ["Ga", 0.5, 0.5, 0.4891], ["Ga", 0.6667, 0.8333, 0.4891], ["Ga", 0.5, 0.0, 0.4891], ["Ga", 0.6667, 0.3333, 0.4891], ["Ga", 0.8333, 0.6667, 0.4891], ["Ga", 0.8333, 0.1667, 0.4891], ["N", 0.1667, 0.6667, 0.4754], ["N", 0.3333, 1.0, 0.4754], ["N", 0.1667, 0.1667, 0.4754], ["N", 0.3333, 0.5, 0.4754], ["N", 0.5, 0.8333, 0.4754], ["N", 0.5, 0.3333, 0.4754], ["N", 0.6667, 0.6667, 0.4754], ["N", 0.8333, 1.0, 0.4754], ["N", 0.6667, 0.1667, 0.4754], ["N", 0.8333, 0.5, 0.4754], ["N", 0.0, 0.8333, 0.4754], ["N", 1.0, 0.3333, 0.4754], ["Ga", 0.1667, 0.6667, 0.4336], ["Ga", 0.3333, 1.0, 0.4336], ["Ga", 0.1667, 0.1667, 0.4336], ["Ga", 0.3333, 0.5, 0.4336], ["Ga", 0.5, 0.8333, 0.4336], ["Ga", 0.5, 0.3333, 0.4336], ["Ga", 0.6667, 0.6667, 0.4336], ["Ga", 0.8333, 1.0, 0.4336], ["Ga", 0.6667, 0.1667, 0.4336], ["Ga", 0.8333, 0.5, 0.4336], ["Ga", 0.0, 0.8333, 0.4336], ["Ga", 1.0, 0.3333, 0.4336], ["N", 0.0, 0.5, 0.4199], ["N", 0.1667, 0.8333, 0.4199], ["N", 0.0, 0.0, 0.4199], ["N", 0.1667, 0.3333, 0.4199], ["N", 0.3333, 0.6667, 0.4199], ["N", 0.3333, 0.1667, 0.4199], ["N", 0.5, 0.5, 0.4199], ["N", 0.6667, 0.8333, 0.4199], ["N", 0.5, 0.0, 0.4199], ["N", 0.6667, 0.3333, 0.4199], ["N", 0.8333, 0.6667, 0.4199], ["N", 0.8333, 0.1667, 0.4199], ["Ga", 0.0, 0.5, 0.378], ["Ga", 0.1667, 0.8333, 0.378], ["Ga", 0.0, 0.0, 0.378], ["Ga", 0.1667, 0.3333, 0.378], ["Ga", 0.3333, 0.6667, 0.378], ["Ga", 0.3333, 0.1667, 0.378], ["Ga", 0.5, 0.5, 0.378], ["Ga", 0.6667, 0.8333, 0.378], ["Ga", 0.5, 0.0, 0.378], ["Ga", 0.6667, 0.3333, 0.378], ["Ga", 0.8333, 0.6667, 0.378], ["Ga", 0.8333, 0.1667, 0.378], ["N", 0.1667, 0.6667, 0.3643], ["N", 0.3333, 1.0, 0.3643], ["N", 0.1667, 0.1667, 0.3643], ["N", 0.3333, 0.5, 0.3643], ["N", 0.5, 0.8333, 0.3643], ["N", 0.5, 0.3333, 0.3643], ["N", 0.6667, 0.6667, 0.3643], ["N", 0.8333, 1.0, 0.3643], ["N", 0.6667, 0.1667, 0.3643], ["N", 0.8333, 0.5, 0.3643], ["N", 0.0, 0.8333, 0.3643], ["N", 1.0, 0.3333, 0.3643], ["H", 0.3333, 1.0, 0.3425], ["H", 0.1667, 0.1667, 0.3425], ["H", 0.3333, 0.5, 0.3425], ["H", 0.5, 0.8333, 0.3425], ["H", 0.6667, 0.6667, 0.3425], ["H", 0.6667, 0.1667, 0.3425], ["H", 0.8333, 0.5, 0.3425], ["H", 0.0, 0.8333, 0.3425], ["H", 1.0, 0.3333, 0.3425], ["Ga", 0.9968, 0.4944, 0.9994], ["Ga", 0.1579, 0.8256, 0.9972], ["Ga", 0.9935, 0.9951, 0.0072], ["Ga", 0.1576, 0.3263, 0.0011], ["Ga", 0.3293, 0.6559, 0.9945], ["Ga", 0.3314, 0.1603, 0.0005], ["Ga", 0.4891, 0.4924, 0.9993], ["Ga", 0.6624, 0.8255, 0.9993], ["Ga", 0.5016, 0.9945, 0.9992], ["Ga", 0.6616, 0.3274, 0.0007], ["Ga", 0.8235, 0.657, 0.0004], ["Ga", 0.8288, 0.1642, 0.0007], ["N", 0.1662, 0.6649, 0.0115], ["N", 0.3289, 0.9903, 0.0119], ["N", 0.1636, 0.1607, 0.0144], ["N", 0.3251, 0.4927, 0.0133], ["N", 0.494, 0.8244, 0.0122], ["N", 0.4946, 0.3285, 0.0141], ["N", 0.6587, 0.6579, 0.0136], ["N", 0.8283, 0.9969, 0.0148], ["N", 0.6622, 0.1629, 0.0145], ["N", 0.8293, 0.4944, 0.0139], ["N", 0.9927, 0.826, 0.0132], ["N", 0.9947, 0.3281, 0.0149], ["Ga", 0.1679, 0.6665, 0.0539], ["Ga", 0.333, 0.9981, 0.0546], ["Ga", 0.1681, 0.1678, 0.0564], ["Ga", 0.3329, 0.5005, 0.0549], ["Ga", 0.4983, 0.8313, 0.0543], ["Ga", 0.4998, 0.3336, 0.0555], ["Ga", 0.6654, 0.6655, 0.0552], ["Ga", 0.831, 0.9999, 0.0565], ["Ga", 0.666, 0.1663, 0.0557], ["Ga", 0.8332, 0.4987, 0.0554], ["Ga", 0.9996, 0.8306, 0.056], ["Ga", 0.9993, 0.3331, 0.0559], ["N", 0.0, 0.5, 0.0693], ["N", 0.1667, 0.8333, 0.0693], ["N", 0.0, 0.0, 0.0693], ["N", 0.1667, 0.3333, 0.0693], ["N", 0.3333, 0.6667, 0.0693], ["N", 0.3333, 0.1667, 0.0693], ["N", 0.5, 0.5, 0.0693], ["N", 0.6667, 0.8333, 0.0693], ["N", 0.5, 0.0, 0.0693], ["N", 0.6667, 0.3333, 0.0693], ["N", 0.8333, 0.6667, 0.0693], ["N", 0.8333, 0.1667, 0.0693], ["Ga", 0.0, 0.5, 0.1111], ["Ga", 0.1667, 0.8333, 0.1111], ["Ga", 0.0, 0.0, 0.1111], ["Ga", 0.1667, 0.3333, 0.1111], ["Ga", 0.3333, 0.6667, 0.1111], ["Ga", 0.3333, 0.1667, 0.1111], ["Ga", 0.5, 0.5, 0.1111], ["Ga", 0.6667, 0.8333, 0.1111], ["Ga", 0.5, 0.0, 0.1111], ["Ga", 0.6667, 0.3333, 0.1111], ["Ga", 0.8333, 0.6667, 0.1111], ["Ga", 0.8333, 0.1667, 0.1111], ["N", 0.1667, 0.6667, 0.1248], ["N", 0.3333, 1.0, 0.1248], ["N", 0.1667, 0.1667, 0.1248], ["N", 0.3333, 0.5, 0.1248], ["N", 0.5, 0.8333, 0.1248], ["N", 0.5, 0.3333, 0.1248], ["N", 0.6667, 0.6667, 0.1248], ["N", 0.8333, 1.0, 0.1248], ["N", 0.6667, 0.1667, 0.1248], ["N", 0.8333, 0.5, 0.1248], ["N", 0.0, 0.8333, 0.1248], ["N", 1.0, 0.3333, 0.1248], ["Ga", 0.1667, 0.6667, 0.1667], ["Ga", 0.3333, 1.0, 0.1667], ["Ga", 0.1667, 0.1667, 0.1667], ["Ga", 0.3333, 0.5, 0.1667], ["Ga", 0.5, 0.8333, 0.1667], ["Ga", 0.5, 0.3333, 0.1667], ["Ga", 0.6667, 0.6667, 0.1667], ["Ga", 0.8333, 1.0, 0.1667], ["Ga", 0.6667, 0.1667, 0.1667], ["Ga", 0.8333, 0.5, 0.1667], ["Ga", 0.0, 0.8333, 0.1667], ["Ga", 1.0, 0.3333, 0.1667], ["N", 0.0, 0.5, 0.1804], ["N", 0.1667, 0.8333, 0.1804], ["N", 0.0, 0.0, 0.1804], ["N", 0.1667, 0.3333, 0.1804], ["N", 0.3333, 0.6667, 0.1804], ["N", 0.3333, 0.1667, 0.1804], ["N", 0.5, 0.5, 0.1804], ["N", 0.6667, 0.8333, 0.1804], ["N", 0.5, 0.0, 0.1804], ["N", 0.6667, 0.3333, 0.1804], ["N", 0.8333, 0.6667, 0.1804], ["N", 0.8333, 0.1667, 0.1804], ["Ga", 0.0, 0.5, 0.2223], ["Ga", 0.1667, 0.8333, 0.2223], ["Ga", 0.0, 0.0, 0.2223], ["Ga", 0.1667, 0.3333, 0.2223], ["Ga", 0.3333, 0.6667, 0.2223], ["Ga", 0.3333, 0.1667, 0.2223], ["Ga", 0.5, 0.5, 0.2223], ["Ga", 0.6667, 0.8333, 0.2223], ["Ga", 0.5, 0.0, 0.2223], ["Ga", 0.6667, 0.3333, 0.2223], ["Ga", 0.8333, 0.6667, 0.2223], ["Ga", 0.8333, 0.1667, 0.2223], ["N", 0.1667, 0.6667, 0.2359], ["N", 0.3333, 1.0, 0.2359], ["N", 0.1667, 0.1667, 0.2359], ["N", 0.3333, 0.5, 0.2359], ["N", 0.5, 0.8333, 0.2359], ["N", 0.5, 0.3333, 0.2359], ["N", 0.6667, 0.6667, 0.2359], ["N", 0.8333, 1.0, 0.2359], ["N", 0.6667, 0.1667, 0.2359], ["N", 0.8333, 0.5, 0.2359], ["N", 0.0, 0.8333, 0.2359], ["N", 1.0, 0.3333, 0.2359], ["H", 0.3333, 1.0, 0.2578], ["H", 0.1667, 0.1667, 0.2578], ["H", 0.3333, 0.5, 0.2578], ["H", 0.5, 0.8333, 0.2578], ["H", 0.6667, 0.6667, 0.2578], ["H", 0.6667, 0.1667, 0.2578], ["H", 0.8333, 0.5, 0.2578], ["H", 0.0, 0.8333, 0.2578], ["H", 1.0, 0.3333, 0.2578], ["O", 0.4775, 0.4753, 0.9595], ["Ga", 0.4142, 0.9176, 0.8947], ["Ga", 0.961, 0.9822, 0.9054], ["Ga", 0.2548, 0.7084, 0.7094], ["O", 0.6928, 0.1185, 0.7927], ["Ga", 0.1676, 0.2536, 0.7216], ["Ga", 0.69, 0.4163, 0.7498], ["O", 0.9447, 0.3392, 0.6925], ["O", 0.6863, 0.7264, 0.7992], ["Ga", 0.078, 0.3824, 0.6621], ["Ga", 0.9145, 0.4779, 0.7074], ["Ga", 0.2575, 0.5537, 0.857], ["O", 0.9882, 0.891, 0.7395], ["Ga", 0.6934, 0.811, 0.696], ["O", 0.0954, 0.6506, 0.7904], ["Ga", 0.1452, 0.1611, 0.6528], ["Ga", 0.8408, 0.1798, 0.8925], ["O", 0.2584, 0.6717, 0.7467], ["O", 0.1245, 0.2865, 0.9622], ["O", 0.8798, 0.4439, 0.7469], ["O", 0.5666, 0.9087, 0.9103], ["O", 0.7562, 0.451, 0.6888], ["O", 0.6353, 0.3245, 0.9607], ["O", 0.4551, 0.0022, 0.6377], ["O", 0.2036, 0.1598, 0.7967], ["O", 0.2331, 0.0976, 0.8536], ["Ga", 0.3605, 0.5479, 0.9254], ["Ga", 0.2981, 0.9895, 0.6601], ["O", 0.6634, 0.4774, 0.9079], ["O", 0.1076, 0.9261, 0.6809], ["Ga", 0.5546, 0.4953, 0.8791], ["Ga", 0.5748, 0.168, 0.9376], ["O", 0.4555, 0.0149, 0.8599], ["O", 0.2895, 0.4327, 0.7265], ["O", 0.2839, 0.1316, 0.6387], ["O", 0.9062, 0.215, 0.6417], ["O", 0.224, 0.8199, 0.9061], ["Ga", 0.9837, 0.324, 0.9451], ["Ga", 0.2974, 0.5304, 0.7575], ["O", 0.9568, 0.9154, 0.8286], ["O", 0.6976, 0.5764, 0.7391], ["O", 0.3248, 0.8327, 0.6788], ["O", 0.0248, 0.1169, 0.8765], ["O", 0.6355, 0.3532, 0.6436], ["O", 0.5241, 0.5393, 0.6453], ["O", 0.519, 0.6225, 0.8994], ["Ga", 0.8269, 0.2133, 0.8186], ["O", 0.1375, 0.062, 0.922], ["O", 0.9738, 0.1771, 0.8149], ["O", 0.1936, 0.8385, 0.837], ["O", 0.1384, 0.4176, 0.7806], ["O", 0.8623, 0.6648, 0.6369], ["Ga", 0.5207, 0.0888, 0.7934], ["O", 0.6029, 0.5784, 0.8437], ["O", 0.8269, 0.1657, 0.9614], ["O", 0.4138, 0.0703, 0.9163], ["O", 0.9063, 0.8019, 0.9075], ["Ga", 0.655, 0.6843, 0.7603], ["Ga", 0.9488, 0.8318, 0.658], ["O", 0.9446, 0.5718, 0.9092], ["O", 0.3558, 0.6433, 0.8237], ["O", 0.1643, 0.8233, 0.6367], ["O", 0.3372, 0.6348, 0.9563], ["O", 0.3597, 0.6903, 0.6343], ["O", 0.5168, 0.7611, 0.6855], ["O", 0.7818, 0.7263, 0.6801], ["Ga", 0.05, 0.6628, 0.8284], ["O", 0.3763, 0.4105, 0.802], ["O", 0.2089, 0.3696, 0.8482], ["O", 0.1018, 0.2256, 0.6846], ["O", 0.6362, 0.4077, 0.7885], ["Ga", 0.6899, 0.9776, 0.943], ["Ga", 0.2382, 0.8142, 0.7718], ["Ga", 0.1224, 0.6292, 0.8966], ["Ga", 0.0908, 0.845, 0.7161], ["O", 0.2352, 0.5588, 0.68], ["O", 0.2657, 0.902, 0.7334], ["Ga", 0.5312, 0.9218, 0.6615], ["Ga", 0.4243, 0.2791, 0.7936], ["Ga", 0.2026, 0.6874, 0.6512], ["O", 0.9857, 0.3383, 0.9065], ["O", 0.8053, 0.626, 0.9609], ["O", 0.7098, 0.37, 0.8579], ["O", 0.4847, 0.196, 0.8202], ["Ga", 0.2348, 0.2331, 0.9416], ["O", 0.0511, 0.5166, 0.6395], ["O", 0.2467, 0.5662, 0.8975], ["O", 0.7086, 0.8381, 0.7361], ["O", 0.8314, 0.0347, 0.9147], ["O", 0.8372, 0.0015, 0.6945], ["O", 0.7021, 0.8434, 0.962], ["O", 0.413, 0.1236, 0.6876], ["Ga", 0.5883, 0.7998, 0.8822], ["O", 0.6638, 0.91, 0.6389], ["O", 0.001, 0.4799, 0.9614], ["Ga", 0.2233, 0.2479, 0.8744], ["Ga", 0.9468, 0.7097, 0.9338], ["O", 0.8698, 0.6315, 0.8292], ["Ga", 0.3997, 0.1207, 0.7281], ["O", 0.4175, 0.7793, 0.8674], ["Ga", 0.6355, 0.485, 0.946], ["O", 0.6491, 0.102, 0.6807], ["O", 0.1938, 0.3419, 0.6373], ["Ga", 0.0005, 0.4683, 0.7776], ["O", 0.8847, 0.3991, 0.8099], ["Ga", 0.4926, 0.6028, 0.8105], ["Ga", 0.783, 0.4157, 0.8939], ["O", 0.4242, 0.3113, 0.8744], ["Ga", 0.1305, 0.0472, 0.7635], ["O", 0.9919, 0.9943, 0.6378], ["Ga", 0.7077, 0.5408, 0.6602], ["O", 0.5479, 0.0177, 0.9605], ["Ga", 0.2342, 0.9692, 0.932], ["O", 0.1529, 0.9179, 0.7851], ["O", 0.7438, 0.8585, 0.859], ["O", 0.5923, 0.2653, 0.7248], ["Ga", 0.9059, 0.0398, 0.8449], ["O", 0.3141, 0.1453, 0.9616], ["O", 0.4301, 0.1467, 0.768], ["Ga", 0.6086, 0.2526, 0.6828], ["O", 0.2836, 0.3554, 0.9123], ["Ga", 0.1683, 0.3057, 0.8087], ["Ga", 0.7418, 0.4423, 0.8219], ["Ga", 0.4255, 0.1619, 0.8574], ["Ga", 0.7839, 0.7433, 0.8329], ["Ga", 0.3707, 0.8446, 0.8345], ["O", 0.4736, 0.6346, 0.7702], ["O", 0.1118, 0.8269, 0.9576], ["O", 0.2454, 0.1443, 0.7321], ["Ga", 0.8884, 0.9849, 0.7322], ["O", 0.061, 0.6636, 0.7044], ["O", 0.7107, 0.2335, 0.9089], ["O", 0.0973, 0.5772, 0.8569], ["O", 0.022, 0.1434, 0.7484], ["Ga", 0.4118, 0.6028, 0.6622], ["Ga", 0.147, 0.977, 0.8232], ["O", 0.4, 0.8962, 0.7958], ["O", 0.7958, 0.1309, 0.855], ["Ga", 0.8328, 0.1506, 0.6776]]}, "structure_after_r2scan": {"lattice_angstrom": [[9.567, 5.524, 0.0], [-9.567, 5.524, 0.0], [0.0, 0.0, 46.743]], "sites_fractional": [["Ga", 0.0054, 0.5031, 0.6008], ["Ga", 0.1701, 0.8374, 0.5977], ["Ga", 0.9994, 0.0011, 0.5983], ["Ga", 0.1712, 0.3393, 0.5982], ["Ga", 0.341, 0.6729, 0.5955], ["Ga", 0.3315, 0.1675, 0.6002], ["Ga", 0.5046, 0.507, 0.6035], ["Ga", 0.6677, 0.8483, 0.6026], ["Ga", 0.4987, 0.0034, 0.6], ["Ga", 0.6643, 0.335, 0.6045], ["Ga", 0.8383, 0.6695, 0.5981], ["Ga", 0.8423, 0.1716, 0.6041], ["N", 0.169, 0.6691, 0.5854], ["N", 0.3348, 0.0058, 0.5852], ["N", 0.1669, 0.1692, 0.5859], ["N", 0.3413, 0.504, 0.586], ["N", 0.5045, 0.8425, 0.5848], ["N", 0.5003, 0.3381, 0.5886], ["N", 0.6694, 0.6753, 0.5887], ["N", 0.8362, 0.0067, 0.5867], ["N", 0.6724, 0.1724, 0.5897], ["N", 0.8337, 0.4976, 0.5877], ["N", 0.0027, 0.8367, 0.5853], ["N", 0.0028, 0.3371, 0.5865], ["Ga", 0.166, 0.6663, 0.544], ["Ga", 0.334, 0.0011, 0.5442], ["Ga", 0.1669, 0.1667, 0.5444], ["Ga", 0.3351, 0.4998, 0.5444], ["Ga", 0.5019, 0.8357, 0.544], ["Ga", 0.5005, 0.3345, 0.5459], ["Ga", 0.6659, 0.6682, 0.5459], ["Ga", 0.8329, 0.0012, 0.5452], ["Ga", 0.6686, 0.1683, 0.5465], ["Ga", 0.8329, 0.4983, 0.5454], ["Ga", 0.0003, 0.8339, 0.5439], ["Ga", 0.9994, 0.3332, 0.5451], ["N", 0.0, 0.5, 0.531], ["N", 0.1667, 0.8333, 0.531], ["N", 0.0, 0.0, 0.531], ["N", 0.1667, 0.3333, 0.531], ["N", 0.3333, 0.6667, 0.531], ["N", 0.3333, 0.1667, 0.531], ["N", 0.5, 0.5, 0.531], ["N", 0.6667, 0.8333, 0.531], ["N", 0.5, 0.0, 0.531], ["N", 0.6667, 0.3333, 0.531], ["N", 0.8333, 0.6667, 0.531], ["N", 0.8333, 0.1667, 0.531], ["Ga", 0.0, 0.5, 0.4891], ["Ga", 0.1667, 0.8333, 0.4891], ["Ga", 0.0, 0.0, 0.4891], ["Ga", 0.1667, 0.3333, 0.4891], ["Ga", 0.3333, 0.6667, 0.4891], ["Ga", 0.3333, 0.1667, 0.4891], ["Ga", 0.5, 0.5, 0.4891], ["Ga", 0.6667, 0.8333, 0.4891], ["Ga", 0.5, 0.0, 0.4891], ["Ga", 0.6667, 0.3333, 0.4891], ["Ga", 0.8333, 0.6667, 0.4891], ["Ga", 0.8333, 0.1667, 0.4891], ["N", 0.1667, 0.6667, 0.4754], ["N", 0.3333, 1.0, 0.4754], ["N", 0.1667, 0.1667, 0.4754], ["N", 0.3333, 0.5, 0.4754], ["N", 0.5, 0.8333, 0.4754], ["N", 0.5, 0.3333, 0.4754], ["N", 0.6667, 0.6667, 0.4754], ["N", 0.8333, 1.0, 0.4754], ["N", 0.6667, 0.1667, 0.4754], ["N", 0.8333, 0.5, 0.4754], ["N", 0.0, 0.8333, 0.4754], ["N", 1.0, 0.3333, 0.4754], ["Ga", 0.1667, 0.6667, 0.4336], ["Ga", 0.3333, 1.0, 0.4336], ["Ga", 0.1667, 0.1667, 0.4336], ["Ga", 0.3333, 0.5, 0.4336], ["Ga", 0.5, 0.8333, 0.4336], ["Ga", 0.5, 0.3333, 0.4336], ["Ga", 0.6667, 0.6667, 0.4336], ["Ga", 0.8333, 1.0, 0.4336], ["Ga", 0.6667, 0.1667, 0.4336], ["Ga", 0.8333, 0.5, 0.4336], ["Ga", 0.0, 0.8333, 0.4336], ["Ga", 1.0, 0.3333, 0.4336], ["N", 0.0, 0.5, 0.4199], ["N", 0.1667, 0.8333, 0.4199], ["N", 0.0, 0.0, 0.4199], ["N", 0.1667, 0.3333, 0.4199], ["N", 0.3333, 0.6667, 0.4199], ["N", 0.3333, 0.1667, 0.4199], ["N", 0.5, 0.5, 0.4199], ["N", 0.6667, 0.8333, 0.4199], ["N", 0.5, 0.0, 0.4199], ["N", 0.6667, 0.3333, 0.4199], ["N", 0.8333, 0.6667, 0.4199], ["N", 0.8333, 0.1667, 0.4199], ["Ga", 0.0, 0.5, 0.378], ["Ga", 0.1667, 0.8333, 0.378], ["Ga", 0.0, 0.0, 0.378], ["Ga", 0.1667, 0.3333, 0.378], ["Ga", 0.3333, 0.6667, 0.378], ["Ga", 0.3333, 0.1667, 0.378], ["Ga", 0.5, 0.5, 0.378], ["Ga", 0.6667, 0.8333, 0.378], ["Ga", 0.5, 0.0, 0.378], ["Ga", 0.6667, 0.3333, 0.378], ["Ga", 0.8333, 0.6667, 0.378], ["Ga", 0.8333, 0.1667, 0.378], ["N", 0.1667, 0.6667, 0.3643], ["N", 0.3333, 1.0, 0.3643], ["N", 0.1667, 0.1667, 0.3643], ["N", 0.3333, 0.5, 0.3643], ["N", 0.5, 0.8333, 0.3643], ["N", 0.5, 0.3333, 0.3643], ["N", 0.6667, 0.6667, 0.3643], ["N", 0.8333, 1.0, 0.3643], ["N", 0.6667, 0.1667, 0.3643], ["N", 0.8333, 0.5, 0.3643], ["N", 0.0, 0.8333, 0.3643], ["N", 1.0, 0.3333, 0.3643], ["H", 0.3333, 1.0, 0.3425], ["H", 0.1667, 0.1667, 0.3425], ["H", 0.3333, 0.5, 0.3425], ["H", 0.5, 0.8333, 0.3425], ["H", 0.6667, 0.6667, 0.3425], ["H", 0.6667, 0.1667, 0.3425], ["H", 0.8333, 0.5, 0.3425], ["H", 0.0, 0.8333, 0.3425], ["H", 1.0, 0.3333, 0.3425], ["Ga", 0.9993, 0.4957, 0.9994], ["Ga", 0.1608, 0.8274, 0.9974], ["Ga", 0.9953, 0.9965, 0.0067], ["Ga", 0.1606, 0.3273, 0.001], ["Ga", 0.3321, 0.6579, 0.9949], ["Ga", 0.3345, 0.1618, 0.0006], ["Ga", 0.492, 0.4949, 0.999], ["Ga", 0.6648, 0.8269, 0.9995], ["Ga", 0.5041, 0.9961, 0.9992], ["Ga", 0.6637, 0.3291, 0.0007], ["Ga", 0.8267, 0.6589, 0.0004], ["Ga", 0.8314, 0.1659, 0.0009], ["N", 0.1683, 0.6662, 0.0116], ["N", 0.3317, 0.9917, 0.012], ["N", 0.1661, 0.1615, 0.0143], ["N", 0.3279, 0.4939, 0.0132], ["N", 0.4964, 0.8262, 0.0124], ["N", 0.4972, 0.331, 0.0139], ["N", 0.6614, 0.6593, 0.0136], ["N", 0.8304, 0.9983, 0.0149], ["N", 0.6646, 0.1648, 0.0145], ["N", 0.8318, 0.4957, 0.0138], ["N", 0.9953, 0.8276, 0.0133], ["N", 0.9978, 0.3295, 0.0149], ["Ga", 0.1681, 0.6667, 0.0539], ["Ga", 0.3334, 0.9981, 0.0546], ["Ga", 0.1682, 0.1679, 0.0563], ["Ga", 0.3332, 0.5004, 0.0549], ["Ga", 0.4984, 0.8316, 0.0543], ["Ga", 0.5001, 0.334, 0.0554], ["Ga", 0.6655, 0.6655, 0.0552], ["Ga", 0.8312, 0.0, 0.0564], ["Ga", 0.6661, 0.1666, 0.0557], ["Ga", 0.8333, 0.4988, 0.0553], ["Ga", 0.9997, 0.8308, 0.0559], ["Ga", 0.9996, 0.3332, 0.0558], ["N", 0.0, 0.5, 0.0693], ["N", 0.1667, 0.8333, 0.0693], ["N", 0.0, 0.0, 0.0693], ["N", 0.1667, 0.3333, 0.0693], ["N", 0.3333, 0.6667, 0.0693], ["N", 0.3333, 0.1667, 0.0693], ["N", 0.5, 0.5, 0.0693], ["N", 0.6667, 0.8333, 0.0693], ["N", 0.5, 0.0, 0.0693], ["N", 0.6667, 0.3333, 0.0693], ["N", 0.8333, 0.6667, 0.0693], ["N", 0.8333, 0.1667, 0.0693], ["Ga", 0.0, 0.5, 0.1111], ["Ga", 0.1667, 0.8333, 0.1111], ["Ga", 0.0, 0.0, 0.1111], ["Ga", 0.1667, 0.3333, 0.1111], ["Ga", 0.3333, 0.6667, 0.1111], ["Ga", 0.3333, 0.1667, 0.1111], ["Ga", 0.5, 0.5, 0.1111], ["Ga", 0.6667, 0.8333, 0.1111], ["Ga", 0.5, 0.0, 0.1111], ["Ga", 0.6667, 0.3333, 0.1111], ["Ga", 0.8333, 0.6667, 0.1111], ["Ga", 0.8333, 0.1667, 0.1111], ["N", 0.1667, 0.6667, 0.1248], ["N", 0.3333, 1.0, 0.1248], ["N", 0.1667, 0.1667, 0.1248], ["N", 0.3333, 0.5, 0.1248], ["N", 0.5, 0.8333, 0.1248], ["N", 0.5, 0.3333, 0.1248], ["N", 0.6667, 0.6667, 0.1248], ["N", 0.8333, 1.0, 0.1248], ["N", 0.6667, 0.1667, 0.1248], ["N", 0.8333, 0.5, 0.1248], ["N", 0.0, 0.8333, 0.1248], ["N", 1.0, 0.3333, 0.1248], ["Ga", 0.1667, 0.6667, 0.1667], ["Ga", 0.3333, 1.0, 0.1667], ["Ga", 0.1667, 0.1667, 0.1667], ["Ga", 0.3333, 0.5, 0.1667], ["Ga", 0.5, 0.8333, 0.1667], ["Ga", 0.5, 0.3333, 0.1667], ["Ga", 0.6667, 0.6667, 0.1667], ["Ga", 0.8333, 1.0, 0.1667], ["Ga", 0.6667, 0.1667, 0.1667], ["Ga", 0.8333, 0.5, 0.1667], ["Ga", 0.0, 0.8333, 0.1667], ["Ga", 1.0, 0.3333, 0.1667], ["N", 0.0, 0.5, 0.1804], ["N", 0.1667, 0.8333, 0.1804], ["N", 0.0, 0.0, 0.1804], ["N", 0.1667, 0.3333, 0.1804], ["N", 0.3333, 0.6667, 0.1804], ["N", 0.3333, 0.1667, 0.1804], ["N", 0.5, 0.5, 0.1804], ["N", 0.6667, 0.8333, 0.1804], ["N", 0.5, 0.0, 0.1804], ["N", 0.6667, 0.3333, 0.1804], ["N", 0.8333, 0.6667, 0.1804], ["N", 0.8333, 0.1667, 0.1804], ["Ga", 0.0, 0.5, 0.2223], ["Ga", 0.1667, 0.8333, 0.2223], ["Ga", 0.0, 0.0, 0.2223], ["Ga", 0.1667, 0.3333, 0.2223], ["Ga", 0.3333, 0.6667, 0.2223], ["Ga", 0.3333, 0.1667, 0.2223], ["Ga", 0.5, 0.5, 0.2223], ["Ga", 0.6667, 0.8333, 0.2223], ["Ga", 0.5, 0.0, 0.2223], ["Ga", 0.6667, 0.3333, 0.2223], ["Ga", 0.8333, 0.6667, 0.2223], ["Ga", 0.8333, 0.1667, 0.2223], ["N", 0.1667, 0.6667, 0.2359], ["N", 0.3333, 1.0, 0.2359], ["N", 0.1667, 0.1667, 0.2359], ["N", 0.3333, 0.5, 0.2359], ["N", 0.5, 0.8333, 0.2359], ["N", 0.5, 0.3333, 0.2359], ["N", 0.6667, 0.6667, 0.2359], ["N", 0.8333, 1.0, 0.2359], ["N", 0.6667, 0.1667, 0.2359], ["N", 0.8333, 0.5, 0.2359], ["N", 0.0, 0.8333, 0.2359], ["N", 1.0, 0.3333, 0.2359], ["H", 0.3333, 1.0, 0.2578], ["H", 0.1667, 0.1667, 0.2578], ["H", 0.3333, 0.5, 0.2578], ["H", 0.5, 0.8333, 0.2578], ["H", 0.6667, 0.6667, 0.2578], ["H", 0.6667, 0.1667, 0.2578], ["H", 0.8333, 0.5, 0.2578], ["H", 0.0, 0.8333, 0.2578], ["H", 1.0, 0.3333, 0.2578], ["O", 0.4848, 0.4826, 0.9589], ["Ga", 0.4235, 0.9182, 0.895], ["Ga", 0.9688, 0.9827, 0.9051], ["Ga", 0.2606, 0.6987, 0.7094], ["O", 0.7037, 0.1229, 0.7942], ["Ga", 0.1786, 0.2608, 0.7227], ["Ga", 0.6964, 0.4176, 0.7508], ["O", 0.9498, 0.3407, 0.6927], ["O", 0.6992, 0.7307, 0.8001], ["Ga", 0.0817, 0.3828, 0.6623], ["Ga", 0.9204, 0.4795, 0.7083], ["Ga", 0.2722, 0.5584, 0.8584], ["O", 0.0025, 0.8976, 0.7398], ["Ga", 0.7012, 0.8121, 0.6974], ["O", 0.1045, 0.6554, 0.791], ["Ga", 0.151, 0.1622, 0.6538], ["Ga", 0.8478, 0.1808, 0.8931], ["O", 0.2672, 0.6766, 0.7472], ["O", 0.1301, 0.2877, 0.9621], ["O", 0.8877, 0.4478, 0.7477], ["O", 0.5779, 0.9139, 0.9106], ["O", 0.7642, 0.4534, 0.6889], ["O", 0.6384, 0.3265, 0.9608], ["O", 0.4586, 0.0006, 0.6383], ["O", 0.2159, 0.1661, 0.798], ["O", 0.2441, 0.0962, 0.8553], ["Ga", 0.3718, 0.5477, 0.9268], ["Ga", 0.3046, 0.9914, 0.6608], ["O", 0.6732, 0.4796, 0.9082], ["O", 0.1156, 0.9277, 0.6817], ["Ga", 0.565, 0.4988, 0.8797], ["Ga", 0.5805, 0.1702, 0.9377], ["O", 0.4666, 0.015, 0.8602], ["O", 0.2973, 0.4415, 0.7274], ["O", 0.2892, 0.1329, 0.6393], ["O", 0.9092, 0.2164, 0.642], ["O", 0.234, 0.8189, 0.9069], ["Ga", 0.9895, 0.3255, 0.9452], ["Ga", 0.3089, 0.5376, 0.7592], ["O", 0.9685, 0.92, 0.8292], ["O", 0.6968, 0.574, 0.7396], ["O", 0.3295, 0.8309, 0.6798], ["O", 0.0368, 0.1211, 0.8769], ["O", 0.6408, 0.3553, 0.6437], ["O", 0.5283, 0.5397, 0.6452], ["O", 0.5297, 0.6244, 0.9004], ["Ga", 0.839, 0.2185, 0.8198], ["O", 0.1438, 0.0605, 0.9222], ["O", 0.9869, 0.1843, 0.8159], ["O", 0.2041, 0.8383, 0.8378], ["O", 0.1487, 0.4232, 0.7816], ["O", 0.8672, 0.6676, 0.637], ["Ga", 0.5315, 0.0929, 0.7947], ["O", 0.6125, 0.5837, 0.8445], ["O", 0.8327, 0.1669, 0.9617], ["O", 0.421, 0.0726, 0.9157], ["O", 0.9131, 0.8023, 0.9076], ["Ga", 0.6648, 0.6882, 0.7614], ["Ga", 0.9559, 0.833, 0.659], ["O", 0.9537, 0.5741, 0.9095], ["O", 0.3653, 0.6473, 0.8242], ["O", 0.1705, 0.8252, 0.6372], ["O", 0.3432, 0.636, 0.9569], ["O", 0.364, 0.6905, 0.6346], ["O", 0.5255, 0.7618, 0.6857], ["O", 0.7882, 0.7274, 0.6807], ["Ga", 0.06, 0.6623, 0.8296], ["O", 0.3888, 0.4183, 0.8014], ["O", 0.2267, 0.3754, 0.849], ["O", 0.1107, 0.2283, 0.6856], ["O", 0.648, 0.4124, 0.7896], ["Ga", 0.6986, 0.9816, 0.9433], ["Ga", 0.2488, 0.8197, 0.7728], ["Ga", 0.1315, 0.6268, 0.8977], ["Ga", 0.1041, 0.8481, 0.7169], ["O", 0.2414, 0.5573, 0.6803], ["O", 0.2777, 0.9126, 0.7347], ["Ga", 0.5375, 0.9234, 0.6622], ["Ga", 0.434, 0.283, 0.7947], ["Ga", 0.2082, 0.6893, 0.6518], ["O", 0.9928, 0.3412, 0.9066], ["O", 0.8117, 0.6289, 0.9609], ["O", 0.72, 0.3711, 0.8584], ["O", 0.4927, 0.1986, 0.8213], ["Ga", 0.2391, 0.2314, 0.9417], ["O", 0.0578, 0.5184, 0.6397], ["O", 0.2583, 0.567, 0.8989], ["O", 0.7217, 0.8421, 0.7371], ["O", 0.8422, 0.0379, 0.9154], ["O", 0.844, 0.0033, 0.695], ["O", 0.7047, 0.844, 0.9623], ["O", 0.4194, 0.1255, 0.6882], ["Ga", 0.6005, 0.8021, 0.8833], ["O", 0.6675, 0.9131, 0.6386], ["O", 0.0039, 0.4799, 0.9615], ["Ga", 0.2359, 0.2498, 0.875], ["Ga", 0.9543, 0.7108, 0.934], ["O", 0.8809, 0.6348, 0.8306], ["Ga", 0.4093, 0.1243, 0.7292], ["O", 0.4292, 0.7793, 0.8682], ["Ga", 0.6424, 0.4883, 0.9459], ["O", 0.6546, 0.1032, 0.6809], ["O", 0.1954, 0.3402, 0.6375], ["Ga", 0.0104, 0.4735, 0.7783], ["O", 0.8968, 0.4044, 0.8107], ["Ga", 0.5043, 0.6091, 0.8114], ["Ga", 0.7928, 0.4172, 0.8944], ["O", 0.4363, 0.3154, 0.8743], ["Ga", 0.1436, 0.0541, 0.7646], ["O", 0.9983, 0.995, 0.6385], ["Ga", 0.7144, 0.5425, 0.6605], ["O", 0.5529, 0.0203, 0.9606], ["Ga", 0.2418, 0.9687, 0.9317], ["O", 0.1648, 0.924, 0.7862], ["O", 0.757, 0.8621, 0.8604], ["O", 0.6021, 0.2678, 0.7251], ["Ga", 0.9181, 0.0447, 0.8455], ["O", 0.322, 0.1476, 0.9617], ["O", 0.446, 0.1545, 0.7689], ["Ga", 0.6149, 0.2544, 0.6835], ["O", 0.2936, 0.3548, 0.9127], ["Ga", 0.181, 0.3123, 0.8098], ["Ga", 0.7531, 0.4462, 0.8228], ["Ga", 0.437, 0.1629, 0.8586], ["Ga", 0.796, 0.7478, 0.8339], ["Ga", 0.3811, 0.8441, 0.8351], ["O", 0.4855, 0.6468, 0.7711], ["O", 0.1183, 0.8289, 0.9578], ["O", 0.261, 0.1571, 0.7339], ["Ga", 0.9012, 0.989, 0.7324], ["O", 0.0698, 0.6643, 0.7053], ["O", 0.7179, 0.2349, 0.9094], ["O", 0.1089, 0.5773, 0.8579], ["O", 0.0322, 0.1477, 0.749], ["Ga", 0.4189, 0.6046, 0.6624], ["Ga", 0.1579, 0.9774, 0.8246], ["O", 0.4103, 0.9002, 0.7965], ["O", 0.8054, 0.1327, 0.8556], ["Ga", 0.8383, 0.1516, 0.6781]]}, "definitions": "The barrier for holes is the channel's valence edge less the insulator's, and that for electrons is the insulator's conduction edge less the channel's. By our own rule, the glass's valence edge passes over one filled level for every 20 anions, which in oxides usually puts it 0.2 to 0.7 eV under the highest, and with nitrogen can put it further. Its conduction edge passes over up to as many empty levels that are spread over fewer than ten atoms.", "notes_on_the_results": {"known_limit": "Against 12 measured cases on GaN and SiC, ten of this method's conduction edges were within about 0.8 eV, as often high as low. MgO's was about 3 eV too low, and that of an oxide of Al and Ti 1.5 eV too high. So a change in the barrier for electrons between insulators was no better than predicting none. "}, "run_times": ["r²SCAN and HSE06 on the channel's crystal (4 atoms): 11 s on 16 vCPUs (Intel Xeon).", "melt, quench and vibrations of the glass with PET-MAD, 6 runs (125 atoms): 2,142 to 2,286 s each on 4 vCPUs (AMD EPYC).", "r²SCAN relaxation of the glass in the DFT code, 6 runs (125 atoms): 135 to 645 s each on 16 vCPUs (AMD EPYC, Intel Xeon).", "levels of the glass in the DFT code, once with HSE06 and twice with dielectric-dependent PBE0, 6 runs (125 atoms): 434 to 827 s each on 16 vCPUs (AMD EPYC).", "melt and quench of the insulator on the channel with PET-MAD, 10 runs (307 atoms): 1,399 to 2,267 s each on 16 vCPUs (AMD EPYC).", "r²SCAN relaxation of the stack in the DFT code, 10 runs (397 atoms): 241 to 685 s each on 16 vCPUs (AMD EPYC, Intel Xeon)."]}